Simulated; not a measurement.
{"formula": "Li4HgAs2", "space_group": "R-3m", "property": "refractive index and optical absorption", "method": {"name": "r²SCAN by independent particles, moved to HSE06's gap, without excitons, local fields, phonons or spin–orbit coupling", "program": "dft", "known_error": "In our tests on 54 crystals with direct gaps over 1.2 eV, it missed the refractive index measured below the gap by 3% on average, while Abbe numbers were about a quarter too high, and absorption near the edge was often only half the measured."}, "notes": ["If p, d or f levels of Hg form a band edge, spin–orbit coupling mixes them, which can brighten a weak or forbidden transition, though not one that parity forbids, and can shrink the spread between polarisations.", "The onsets share the error of HSE06's gap. In our tests on 150 semiconductors to which it gave 1 to 4 eV, HSE06 missed the measured gap by 0.3 eV on average, and was up to about 1 eV too narrow in ionic ones.", "The remaining notes are on the crystal's structure and ground state.", "With spin–orbit coupling a gap in r²SCAN is usually too narrow, so it needn't be nearer the real one than the gap without."], "caution": "Some of these results are doubtful; see the notes after them.", "values": {"refractive_index_at_long_wavelengths": 2.64, "electronic_permittivity": 6.99, "refractive_index_at_589_nm": 3.08, "refractive_index_at_589_nm_by_polarisation": {"across c": 2.44, "along c": 4.07}, "birefringence_at_long_wavelengths": 1.026, "birefringence_at_589_nm": 1.639, "abbe_number": null, "onset_of_direct_absorption_at_1_per_μm_eV": 2.08, "onset_above_band_gap_eV": 1.02, "onset_of_direct_absorption_at_10_per_μm_eV": 2.63, "direct_absorption_at_589_nm_per_μm": 1.0, "efficiency_of_an_ideal_solar_cell_0.5_μm_thick_by_direct_absorption_percent": 10.0}, "structure": {"cell": {"a": 4.492, "c": 25.048}, "sites": [["Li", "6c", 0, 0, 0.2062], ["Li", "6c", 0, 0, 0.4181], ["Hg", "3a", 0, 0, 0], ["As", "6c", 0, 0, 0.0993]], "relaxed_in": "r²SCAN", "starting_structure": "a calculated one, made by putting other elements into a structure from the Materials Project or the Crystallography Open Database and relaxing it with the learned potential PET-OMat"}, "ground_state": {"method": "r²SCAN", "program": "dft", "energy_above_hull_meV_per_atom": 1, "magnetic_order": "none"}, "notes_on_the_results": {"notes": ["Every transition is moved up by 0.36 eV, which makes the least direct gap 1.73 eV, as in HSE06. The band gap in HSE06 is 1.06 eV, and without phonons nothing is absorbed between the two.", "The transition across r²SCAN's least direct gap, at Γ, is forbidden or nearly so: its Kane energy 2|p|²/m is under 0.01 eV. The first transition at that point whose mean Kane energy is 1 eV or more lies 1.01 eV higher.", "Direct absorption that is under 1 per μm, but can still matter in a thick piece, begins at the least direct gap of 1.73 eV.", "Some polarisation reaches 1 per μm at 1.95 eV, and at 2.15 eV all of them do, a spread of 0.20 eV. By axis, it is first reached at 1.95 eV across c and 2.15 eV along c.", "Up to 9 eV, the mean ε₂, smoothed by 0.1 eV, has peaks of 10 at 3.2 eV and 15 at 5.7 eV.", "Light of 589 nm lies above the direct gap, so the index there is the real part of a complex one, which we haven't tested and which can change fast with the wavelength. The mean index rises by 0.6000 from 656 to 486 nm, for an Abbe number of 3.5, which doesn't count, since the crystal absorbs at or near those wavelengths.", "Sunlight (AM1.5G) offers 45.3 mA/cm² above the band gap of 1.06 eV, of which a film 500 nm thick on a mirror, with no reflection at its front, absorbs 14.7 by direct transitions. With only the radiative loss of a perfect absorber with that gap, a film's efficiency would be 10.0%. With so indirect a gap a real film also absorbs with a phonon's help, as silicon does, and could be far more efficient.", "Spin–orbit coupling, which is left out, narrows the least direct gap by 0.08 eV, and may move the onsets by as much.", "The remaining notes are on the crystal's structure and ground state.", "Without spin–orbit coupling, a narrow gap in r²SCAN of a compound of Sb, Te, Hg or Tl can be too wide as well as too narrow."]}, "run_times": {"this_property": ["HSE06 single point with band energies (7 atoms, 108 k-points, bands at 3 k-points): 22 s on 16 vCPUs (Intel Xeon).", "r²SCAN single point with independent-particle optics (7 atoms, 256 k-points, 60 bands, k·p interpolation between the k-points): 20 s on 4 vCPUs (AMD EPYC).", "r²SCAN single point with independent-particle optics (7 atoms, 256 k-points, 1 k-point for the optics, 11 empty bands): 14 s on 4 vCPUs (Intel Xeon).", "Together these used 8.1 vCPU-minutes."]}}